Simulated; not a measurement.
{"series": "Responses to fields and strains: HfO2 with 2n La on cation sites and n anion vacancies, in a cell of 32 formula units, with the dopants filling adjacent cation planes in turn, normal to the polar phase's b axis, stress-free", "what_changes": "the number n", "about": "These values are gathered from the members' own records, and the series may have further members that aren't given here. A pair of members is compared in the methods that have both. The methods disagree on it if two put it in opposite orders, each by more than any stated margin, and it's otherwise too close to tell if one is within that margin. Signs are counted likewise. A percentage is null where the mean size is within the margin. Agreement between methods doesn't show that they're right.", "quantities": [{"quantity": "the polar phase's mean static permittivity", "methods_and_checks": ["DFT, for one domain at 0 K, from structures that the learned potential PET-MAD proposed. Each functional has its own relaxations. Against measurements, the static permittivity of stress-free cells in r²SCAN+rVV10 had errors of −31 to +145% (8 values) in HfO2 and its alloys and −11 to +27% (6 values) in ZrO2 and its alloys."], "members": [{"member": "n = 0 (Hf32O64)", "r²SCAN+rVV10": 20.9, "r²SCAN": 21.6, "PBEsol": 22.3, "LDA": 21.1, "HSE06": 20.8}, {"member": "n = 1 (Hf30La2O63)", "r²SCAN+rVV10": 22.5, "r²SCAN": 23.3, "PBEsol": 24.0, "LDA": 22.7, "HSE06": 22.5}, {"member": "n = 2 (Hf28La4O62)", "r²SCAN+rVV10": 23.1, "r²SCAN": 24.0, "PBEsol": 24.7, "LDA": 26.2, "HSE06": 23.5}], "agreement": {"margin": 0.2, "all methods": {"on_each_member's_sign": {"agree": 3, "disagree": 0}, "on_each_pair's_order": {"agree": 3, "disagree": 0}}, "r²SCAN against r²SCAN+rVV10": {"on_each_member's_sign": {"agree": 3, "disagree": 0}, "on_each_pair's_order": {"agree": 3, "disagree": 0}, "mean_difference": 0.8, "mean_absolute_difference_as_percent_of_the_mean_size": 3.6, "mean_absolute_difference_in_changes_between_members_as_percent_of_their_mean_size": 9.1}, "PBEsol against r²SCAN+rVV10": {"on_each_member's_sign": {"agree": 3, "disagree": 0}, "on_each_pair's_order": {"agree": 3, "disagree": 0}, "mean_difference": 1.5, "mean_absolute_difference_as_percent_of_the_mean_size": 6.8, "mean_absolute_difference_in_changes_between_members_as_percent_of_their_mean_size": 9.1}, "LDA against r²SCAN+rVV10": {"on_each_member's_sign": {"agree": 3, "disagree": 0}, "on_each_pair's_order": {"agree": 3, "disagree": 0}, "mean_difference": 1.17, "mean_absolute_difference_as_percent_of_the_mean_size": 5.3, "mean_absolute_difference_in_changes_between_members_as_percent_of_their_mean_size": 131.8}, "HSE06 against r²SCAN+rVV10": {"on_each_member's_sign": {"agree": 3, "disagree": 0}, "on_each_pair's_order": {"agree": 3, "disagree": 0}, "mean_difference": 0.1, "mean_absolute_difference_as_percent_of_the_mean_size": 0.8, "mean_absolute_difference_in_changes_between_members_as_percent_of_their_mean_size": 22.7}}}, {"quantity": "the polar phase's e33, in C/m²", "methods_and_checks": ["DFT, for one domain at 0 K, from structures that the learned potential PET-MAD proposed. Each functional has its own relaxations. Signs are for an axis along the polarisation, as counted from the fluorite structure. This quantity wasn't checked against measurements in HfO2 or ZrO2."], "members": [{"member": "n = 0 (Hf32O64)", "r²SCAN+rVV10": -1.4, "r²SCAN": -1.27, "PBEsol": -1.34, "LDA": -1.47, "HSE06": -1.3}, {"member": "n = 1 (Hf30La2O63)", "r²SCAN+rVV10": -1.7, "r²SCAN": -1.54, "PBEsol": -1.6, "LDA": -1.84, "HSE06": -1.56}, {"member": "n = 2 (Hf28La4O62)", "r²SCAN": -1.46, "PBEsol": -1.44, "LDA": -2.26, "HSE06": -1.43}]}, {"quantity": "the polar phase's d33 with its plane clamped, in pm/V", "methods_and_checks": ["DFT, for one domain at 0 K, from structures that the learned potential PET-MAD proposed. Each functional has its own relaxations. Signs are for an axis along the polarisation, as counted from the fluorite structure. This quantity wasn't checked against measurements in HfO2 or ZrO2."], "members": [{"member": "n = 0 (Hf32O64)", "r²SCAN+rVV10": -3.42, "r²SCAN": -3.1, "PBEsol": -3.42, "LDA": -3.64, "HSE06": -3.11}, {"member": "n = 1 (Hf30La2O63)", "r²SCAN+rVV10": -4.61, "r²SCAN": -4.11, "PBEsol": -4.49, "LDA": -5.08, "HSE06": -4.12}, {"member": "n = 2 (Hf28La4O62)", "r²SCAN": -4.28, "PBEsol": -4.29, "LDA": -7.05, "HSE06": -4.15}]}, {"quantity": "the tetragonal phase's mean static permittivity", "methods_and_checks": ["DFT, for one domain at 0 K, from structures that the learned potential PET-MAD proposed. Each functional has its own relaxations. Against measurements, the static permittivity of stress-free cells in r²SCAN+rVV10 had errors of −31 to +145% (8 values) in HfO2 and its alloys and −11 to +27% (6 values) in ZrO2 and its alloys."], "members": [{"member": "n = 0 (Hf32O64)", "r²SCAN+rVV10": 79.6, "r²SCAN": 122.1, "PBEsol": 85.4, "LDA": 56.2, "HSE06": 81.3}, {"member": "n = 1 (Hf30La2O63)", "note": "In every method the tetragonal cell has distorted with the cell's own period, and only 19 to 38% of the Hf and Zr that could have eight bonds keep them. That can halve its permittivity.", "r²SCAN+rVV10": 30.6, "r²SCAN": 28.3, "PBEsol": 31.7, "LDA": 28.8, "HSE06": 27.9}, {"member": "n = 2 (Hf28La4O62)", "note": "In every method the tetragonal cell has distorted with the cell's own period, and only 33% of the Hf and Zr that could have eight bonds keep them. That can halve its permittivity.", "r²SCAN+rVV10": 28.6, "r²SCAN": 30.2, "PBEsol": 30.8, "LDA": 28.9, "HSE06": 29.8}], "agreement": {"margin": 0.6, "all methods": {"on_each_member's_sign": {"agree": 3, "disagree": 0}, "on_each_pair's_order": {"agree": 2, "disagree": 1}}, "r²SCAN against r²SCAN+rVV10": {"on_each_member's_sign": {"agree": 3, "disagree": 0}, "on_each_pair's_order": {"agree": 2, "disagree": 1}, "mean_difference": 13.9, "mean_absolute_difference_as_percent_of_the_mean_size": 33.4, "mean_absolute_difference_in_changes_between_members_as_percent_of_their_mean_size": 87.8}, "PBEsol against r²SCAN+rVV10": {"on_each_member's_sign": {"agree": 3, "disagree": 0}, "on_each_pair's_order": {"agree": 3, "disagree": 0}, "mean_difference": 3.03, "mean_absolute_difference_as_percent_of_the_mean_size": 6.6, "mean_absolute_difference_in_changes_between_members_as_percent_of_their_mean_size": 9.2}, "LDA against r²SCAN+rVV10": {"on_each_member's_sign": {"agree": 3, "disagree": 0}, "on_each_pair's_order": {"agree": 2, "disagree": 0, "too_close_to_tell": 1}, "mean_difference": -8.3, "mean_absolute_difference_as_percent_of_the_mean_size": 18.4, "mean_absolute_difference_in_changes_between_members_as_percent_of_their_mean_size": 46.5}, "HSE06 against r²SCAN+rVV10": {"on_each_member's_sign": {"agree": 3, "disagree": 0}, "on_each_pair's_order": {"agree": 2, "disagree": 1}, "mean_difference": 0.0667, "mean_absolute_difference_as_percent_of_the_mean_size": 4.0, "mean_absolute_difference_in_changes_between_members_as_percent_of_their_mean_size": 8.6}}}, {"quantity": "the monoclinic phase's mean static permittivity", "methods_and_checks": ["DFT, for one domain at 0 K, from structures that the learned potential PET-MAD proposed. Each functional has its own relaxations. Against measurements, the static permittivity of stress-free cells in r²SCAN+rVV10 had errors of −31 to +145% (8 values) in HfO2 and its alloys and −11 to +27% (6 values) in ZrO2 and its alloys."], "members": [{"member": "n = 0 (Hf32O64)", "r²SCAN+rVV10": 17.3, "r²SCAN": 17.6, "PBEsol": 18.2, "LDA": 17.5, "HSE06": 17.0}, {"member": "n = 1 (Hf30La2O63)", "r²SCAN+rVV10": 18.2, "r²SCAN": 18.6, "PBEsol": 19.1, "LDA": 18.2, "HSE06": 17.9}, {"member": "n = 2 (Hf28La4O62)", "r²SCAN+rVV10": 19.4, "r²SCAN": 20.0, "PBEsol": 20.3, "LDA": 19.2, "HSE06": 19.2}], "agreement": {"margin": 0.2, "all methods": {"on_each_member's_sign": {"agree": 3, "disagree": 0}, "on_each_pair's_order": {"agree": 3, "disagree": 0}}, "r²SCAN against r²SCAN+rVV10": {"on_each_member's_sign": {"agree": 3, "disagree": 0}, "on_each_pair's_order": {"agree": 3, "disagree": 0}, "mean_difference": 0.433, "mean_absolute_difference_as_percent_of_the_mean_size": 2.4, "mean_absolute_difference_in_changes_between_members_as_percent_of_their_mean_size": 14.3}, "PBEsol against r²SCAN+rVV10": {"on_each_member's_sign": {"agree": 3, "disagree": 0}, "on_each_pair's_order": {"agree": 3, "disagree": 0}, "mean_difference": 0.9, "mean_absolute_difference_as_percent_of_the_mean_size": 4.9, "mean_absolute_difference_in_changes_between_members_as_percent_of_their_mean_size": 0.0}, "LDA against r²SCAN+rVV10": {"on_each_member's_sign": {"agree": 3, "disagree": 0}, "on_each_pair's_order": {"agree": 3, "disagree": 0}, "mean_difference": 0.0, "mean_absolute_difference_as_percent_of_the_mean_size": 0.7, "mean_absolute_difference_in_changes_between_members_as_percent_of_their_mean_size": 19.0}, "HSE06 against r²SCAN+rVV10": {"on_each_member's_sign": {"agree": 3, "disagree": 0}, "on_each_pair's_order": {"agree": 3, "disagree": 0}, "mean_difference": -0.267, "mean_absolute_difference_as_percent_of_the_mean_size": 1.5, "mean_absolute_difference_in_changes_between_members_as_percent_of_their_mean_size": 4.8}}}]}